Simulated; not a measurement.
{"subject": "Diffusion of one F adatom on Rh(111)", "series": ["Adatoms on Rh(111), in which the adatom changes", "F adatoms on metals' close-packed faces, in which the substrate's metal changes"], "substrate": "The cell has Rh₆₄ and one adatom, in 10.69 × 10.69 Å at 60°, and is 22.1 Å high. It was cut from the fcc crystal (a = 3.780 Å in PBEsol), with close-packed rows along x, and its lowest 32 atoms are held. The clean slab was relaxed in each semilocal method, also from one random shake, which found nothing lower by over 0.02 eV. No other reconstruction was tried, whatever the real face does.", "method": {"PBEsol": "Plane-wave PAW in the DFT code, with a cutoff of 510 eV (the middle of a smooth one), 3 × 3 k-points centred on Γ, Gaussian smearing of 0.15 eV extrapolated to zero, and a dipole correction. Sites and saddles were run without spin, unless a test of each found a lower magnetic state. Each site and saddle is converged to 0.03 eV/Å on DFT's own forces, and each saddle's DFT curvature along its path is negative or nearly zero, unless a doubt says otherwise. Forces had an SCF tolerance of 1e-6 eV an atom, which is looser than the default. Each energy had the default, and the program's search for lower electronic states. In a magnetic slab that search keeps the order of the slab's moments.", "r²SCAN+rVV10": "Converged in the same way at its own lattice constant (+0.2%), with a cutoff of 570 eV. Its points began at PBEsol's, and it had no search of its own for other sites or paths.", "RPBE": "Converged in the same way at its own lattice constant (+1.9%), with a cutoff of 510 eV. PBEsol's points didn't give its barriers, so it had a search of its own, from those paths.", "search": "The learned potential PET-MAD-S v1.6.0, corrected to this case's 11 PBEsol points, proposed the structures. From 6 unlike places it found 2 sites and traced 3 paths between sites. Exchange with the surface's atoms isn't covered. Every energy here is DFT's, but which sites a saddle joins, and the stability of each point in other directions, rest on that corrected potential.", "left_out": "The energies have no zero-point or thermal part, and no spin–orbit coupling. The cell is neutral, and the surface has no defects but those named."}, "known_errors": ["Against 87 measured barriers on flat faces, mostly of metals, r²SCAN+rVV10's median error is 26% (0.08 eV), more often too high than too low, which misses our mark of 20%. Between cases that share an adatom or a substrate and differ by over 0.1 eV, it has the right order in 169 of 186 pairs, with a mean error of 47% of the mean difference. The measurements have errors too, and those of different laboratories sometimes differ severalfold. On the 67 that all three have, the median errors are 25% in r²SCAN+rVV10, 26% in PBEsol and 19% in RPBE.", "Against 26 measured adsorption energies of metal atoms, nearly all on metals, r²SCAN+rVV10's median error is 26% (0.53 eV; always guessing the measured median gives 15%), and it binds too strongly in 21. That misses our mark of 10%.", "A harder search from other starts, begun on another potential, was made for 24 random cases of this sort. It changed none of 31 barriers by over 0.03 eV, and 2 more had a value in only one of the searches. Rearranged structures are only met by chance, and it met one over 0.1 eV below the usual search's lowest in 1 of those cases. In one its lowest site was 1.6 eV (20%) higher.", "In 15 random cases on flat metals, two more layers with a finer k-mesh and more vacuum changed barriers by a mean of 0.01 eV (2% of their mean size) and at most 0.03 eV, and adsorption energies by a mean of 0.04 eV (1% or less of their mean size) and at most 0.14 eV. In 1 case the larger cell gave no barrier. In one more the two cells' lowest sites were unlike structures, 2.8 eV apart.", "In 11 random cases on flat metals, a wider cell changed barriers by a mean of 0.01 eV (3% of their mean size) and at most 0.07 eV, and adsorption energies by a mean of 0.04 eV (1% of their mean size) and at most 0.11 eV. In one more the two cells' lowest sites were unlike structures, 1.1 eV apart."], "meanings": "An adsorption energy is from the clean slab and the free atom, and is negative where the atom binds. A barrier for hopping is the highest saddle on the lowest route that was found from the adatom's lowest site to a copy of it, less that site's energy. A structure counts as rearranged, and not as a site, if an atom of the slab has left its place, or if the adatom lies over 2 Å below where it would touch the slab from above (by covalent radii).", "doubts": ["Some of these results are doubtful; see the notes after them."], "energies_eV": {"barrier for hopping, in the easiest direction": {"PBEsol": 0.156, "r²SCAN+rVV10": 0.157, "RPBE": 0.065}, "adsorption energy": {"PBEsol": -3.938, "r²SCAN+rVV10": -3.73, "RPBE": -3.298}}, "agreement_between_methods": ["The barrier for hopping spans 0.092 eV among these 3 methods, or 73% of their mean size.", "The adsorption energy spans 0.640 eV among these 3 methods, or 18% of their mean size.", "They agree on the sign of each energy that more than one of them gives."], "rates_per_second": {"about": "At 25, 100, 250 and 400 °C, for crossing one copy of that saddle from the site that its barrier counts from, by transition-state theory with no tunnelling or recrossing. Every method takes PBEsol's prefactors, which treat the adatom alone, on a held slab, as a quantum harmonic oscillator. The prefactors haven't been checked against measurements, and an error of 0.1 eV in a barrier changes a rate 49-fold at 25 °C and 5.6-fold at 400 °C.", "hopping, in the easiest direction": {"prefactor": "7.8e12, 7.7e12, 7.6e12, 7.6e12 (from vibrations of 3.6, 3.6 and 10.2 THz at the site, and 1.7 and 10.1 THz across the saddle)", "note": "The barrier is under 3 kT from 25 °C in RPBE, and from 400 °C in PBEsol and r²SCAN+rVV10. The motion is then no longer by separate hops, and the rate is only a scale.", "PBEsol": "1.8e10, 6.0e10, 2.4e11, 5.2e11", "r²SCAN+rVV10": "1.7e10, 5.8e10, 2.3e11, 5.1e11", "RPBE": "6.2e11, 1.0e12, 1.8e12, 2.5e12", "fastest_over_slowest": "36, 17, 7.7, 4.9"}}, "routes_in_PBEsol": {"barrier for hopping, in the easiest direction": "Routes of this height span the whole plane. On the corrected potential one of them has 1 move, of 2.7 Å, and advances by (2.7, 0.0) Å."}, "sites_and_saddles_in_PBEsol": {"lowest site": {"place": "an fcc hollow (above no atom of the second layer)", "nearest_neighbours_A": "2 Rh at 2.22, 1 Rh at 2.23", "height_over_the_clean_slab's_outermost_atom_A": 1.59, "most_displaced_atom_of_the_slab": "Rh, by 0.04 Å", "adatom's_Bader_charge_e": -0.6, "adatom's_Hirshfeld_moment_muB": 0.0, "change_in_the_work_function_eV": 0.14, "atoms_around_the_adatom_A": "F 0.00 0.00 0.00; Rh -1.36 -0.79 -1.57; Rh 0.00 1.57 -1.57; Rh 1.36 -0.79 -1.57; Rh 2.70 1.56 -1.60; Rh -2.70 1.56 -1.60; Rh 0.00 -3.12 -1.60; Rh -1.34 0.77 -3.74; Rh 1.34 0.77 -3.74; Rh 0.00 -1.54 -3.74"}, "saddle of the hop": {"energy_over_the_lowest_site_eV": 0.156, "place": "an hcp hollow (above an atom of the second layer)", "nearest_neighbours_A": "1 Rh at 2.18, 2 Rh at 2.29", "height_over_the_clean_slab's_outermost_atom_A": 1.66, "most_displaced_atom_of_the_slab": "Rh, by 0.03 Å", "adatom's_Bader_charge_e": -0.6, "adatom's_Hirshfeld_moment_muB": 0.0, "change_in_the_work_function_eV": 0.18, "adatom's_rough_share_of_the_motion_along_the_path": 0.96, "atoms_around_the_adatom_A": "F 0.00 0.00 0.00; Rh 0.00 -1.43 -1.64; Rh -1.33 0.88 -1.65; Rh 1.33 0.88 -1.65; Rh -2.70 -1.45 -1.67; Rh 2.70 -1.45 -1.67; Rh 0.00 3.22 -1.67; Rh 0.00 0.10 -3.83"}}, "in_the_other_searches": {"RPBE": {"lowest site": {"place": "an fcc hollow (above no atom of the second layer)", "nearest_neighbours_A": "3 Rh at 2.30", "size_of_the_adatom's_moment_muB": 0.0}, "saddle of the easiest hop": {"place": "0.6 Å from a bridge", "nearest_neighbours_A": "1 Rh at 2.02", "size_of_the_adatom's_moment_muB": 0.0}}}, "clean_surface": {"work_function_eV": {"PBEsol": 5.29, "r²SCAN+rVV10": 5.21, "RPBE": 4.95}, "top_layer's_d_band_centre_from_the_Fermi_level_eV": {"PBEsol": {"Rh": -1.87}}, "largest_Hirshfeld_moment_of_an_atom_muB": {"PBEsol": 0.0, "r²SCAN+rVV10": 0.5, "RPBE": 0.0}}, "free_atom": {"moment_muB": {"PBEsol": 1.0, "r²SCAN+rVV10": 1.0, "RPBE": 1.0}}, "notes_on_the_results": {"doubts": ["The clean slab is magnetic in r²SCAN+rVV10 (up to 0.50 μB on an atom), but not in PBEsol and RPBE. That magnetism may be an error of the functional, which its values then carry."]}, "run_times": ["r²SCAN+rVV10 relaxation of a bulk metal in the DFT code (1 atoms): 9 s on 8 vCPUs (AMD EPYC).", "r²SCAN+rVV10 relaxation of a clean slab (64 atoms): 1,197 s on 16 vCPUs (AMD EPYC).", "PBEsol relaxation of a bulk metal in the DFT code (1 atoms): 8 s on 8 vCPUs (AMD EPYC).", "PBEsol relaxation of a clean slab, 2 runs (64 atoms): 31 to 162 s each on 16 vCPUs (AMD EPYC).", "search for sites and paths on the learned potential PET-MAD-S v1.6.0 (65 atoms): 105 s on 8 vCPUs (AMD EPYC).", "PBEsol single points that steer the search in the DFT code, 2 runs (65 atoms): 115 to 151 s each on 16 vCPUs (AMD EPYC, AMD EPYC 9755).", "search for sites and paths on the learned potential PET-MAD-S v1.6.0, corrected to the DFT points so far, 6 runs (65 atoms): 138 to 311 s each on 8 vCPUs (AMD EPYC).", "PBEsol points that settle a minimum, and its search for lower states, in the DFT code (65 atoms): 551 s on 16 vCPUs (Intel Xeon).", "PBEsol points that settle a saddle, and its search for lower states, in the DFT code (65 atoms): 399 s on 16 vCPUs (AMD EPYC).", "PBEsol single point of a clean slab, with the search for lower states, in the DFT code (64 atoms): 205 s on 16 vCPUs (AMD EPYC).", "PBEsol states of a free atom in the DFT code (1 atoms): 11 s on 8 vCPUs (AMD EPYC).", "PBEsol single points for the adatom's vibrations in the DFT code, 2 runs (65 atoms): 296 to 602 s each on 16 vCPUs (AMD EPYC 9755, Intel Xeon).", "r²SCAN+rVV10 single point of a clean slab, with the search for lower states, in the DFT code (64 atoms): 729 s on 16 vCPUs (Intel Xeon).", "r²SCAN+rVV10 states of a free atom in the DFT code (1 atoms): 36 s on 8 vCPUs (AMD EPYC).", "r²SCAN+rVV10 points that settle a minimum, and its search for lower states, in the DFT code (65 atoms): 373 s on 16 vCPUs (AMD EPYC).", "r²SCAN+rVV10 points that settle a saddle, and its search for lower states, in the DFT code (65 atoms): 622 s on 16 vCPUs (AMD EPYC).", "RPBE relaxation of a bulk metal in the DFT code (1 atoms): 8 s on 8 vCPUs (AMD EPYC).", "RPBE relaxation of a clean slab, 2 runs (64 atoms): 42 to 255 s each on 16 vCPUs (AMD EPYC).", "RPBE single point of a clean slab, with the search for lower states, in the DFT code (64 atoms): 245 s on 16 vCPUs (AMD EPYC).", "RPBE states of a free atom in the DFT code (1 atoms): 22 s on 8 vCPUs (AMD EPYC 9755).", "RPBE points that settle a minimum, and its search for lower states, in the DFT code, 2 runs (65 atoms): 331 to 811 s each on 16 vCPUs (AMD EPYC, Intel Xeon).", "RPBE points that settle a saddle, and its search for lower states, in the DFT code, 2 runs (65 atoms): 101 to 411 s each on 16 vCPUs (AMD EPYC).", "RPBE single points that steer the search in the DFT code (65 atoms): 202 s on 16 vCPUs (AMD EPYC 9755)."]}